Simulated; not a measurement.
{"formula": "HfCoRhCu", "space_group": "Pmmm", "property": "relaxed structure and formation energy", "method": {"name": "r²SCAN", "program": "dft", "known_error": "On magnetic metals in our tests, it missed measured formation enthalpies by 0.08 eV per atom and volumes by 2% on average. Its competing phases and elements may have used any of our builds. Put on one zero, their energies agreed within 0.13 meV per atom in nine of ten, but about one magnetic run in fifty ended in another state."}, "notes": ["A learned potential took the relaxation's first steps, and DFT finished it. No distortion of lower symmetry was looked for, except any that an order of spins or orbitals brings, so the crystal may be unstable against one.", "The values with spin–orbit coupling rest on a further run, with no atom moved and the spins started along c. All the others leave it out.", "The hull is built from a list of measured and predicted phases of these elements, in the same method. Most of those were relaxed by a learned potential and then loosely by DFT, which in a few left the potential's cell as it was.", "In our tests the cohesive energies of 22 transition metals missed by 0.4 eV per atom on average, and a compound carries its elements' errors in proportion.", "The states at the Fermi level are averaged over about 0.1 eV.", "Our list of phases has no other structure of this formula, so none was compared.", "r²SCAN puts the magnetic metals Cr, Fe and Co too low in energy beside many of their compounds, so one that has been made can seem unstable, most of all where that element is among its competing phases. In our tests, the formation energies of CoSb, Co₂P, Zr₂Co, HfCo₂, FeGe, FeSi and Cr₃Si lay about 0.1 to 0.2 eV per atom above measured ones, but those of Pt's alloys with Cr or Fe (CrPt₃, FePt, FePt₃ and Fe₃Pt) lay about as far below.", "r²SCAN can give a metal moments that are too large, or that the real one lacks, and can choose the wrong order."], "structure": {"cell": {"a": 3.635, "b": 3.903, "c": 3.904}, "sites": [["Hf", "1a", 0, 0, 0], ["Co", "1f", 0.5, 0.5, 0], ["Rh", "1d", 0.5, 0, 0.5], ["Cu", "1g", 0, 0.5, 0.5]], "relaxed_in": "r²SCAN", "before_relaxation": {"source": "a calculated one from the Alexandria database", "space_group": "Pmmm", "cell": {"a": 3.653, "b": 3.92, "c": 3.942}, "sites": [["Hf", "1a", 0, 0, 0], ["Co", "1f", 0.5, 0.5, 0], ["Rh", "1d", 0.5, 0, 0.5], ["Cu", "1g", 0, 0.5, 0.5]]}}, "values": {"formation_energy_eV_per_atom": -0.401, "energy_above_hull_meV_per_atom": 86, "cohesive_energy_eV_per_atom": 5.51, "band_gap_eV": 0.0, "states_at_fermi_level_per_eV_per_atom": 0.39, "unenhanced_sommerfeld_coefficient_mJ_per_K2_per_mol_of_atoms": 0.91, "density_g_per_cm3": 12.11, "volume_Å3_per_atom": 13.85, "magnetic_order": "ferromagnetic", "kind_of_order_is_decided_in_this_method": true, "net_moment_μB_per_formula_unit": 0.83, "formation_energy_with_spin_orbit_eV_per_atom": -0.406, "band_gap_with_spin_orbit_eV": 0.0, "states_at_fermi_level_with_spin_orbit_per_eV_per_atom": 0.38, "dimensions_of_bonding": 3, "is_polar": false, "nearest_neighbours_Å": {"Hf–Co": 2.67, "Rh–Cu": 2.67}, "neighbours": {"Hf": "4 Co at 2.67 Å, 4 Rh at 2.67 Å and 4 Cu at 2.76 Å [cuboctahedron]", "Co": "4 Hf at 2.67 Å, 4 Cu at 2.67 Å and 4 Rh at 2.76 Å [cuboctahedron]", "Rh": "4 Cu at 2.67 Å, 4 Hf at 2.67 Å and 4 Co at 2.76 Å [cuboctahedron]", "Cu": "4 Rh at 2.67 Å, 4 Co at 2.67 Å and 4 Hf at 2.76 Å [cuboctahedron]"}, "shortest_distances_of_other_pairs_Å": {"Hf–Hf": 3.64, "Co–Co": 3.64, "Rh–Rh": 3.64, "Cu–Cu": 3.64}, "lowest_mixture_of_other_formulas": [{"formula": "Hf3Rh4Cu", "space_group": "Pmmm", "share_of_atoms": 0.5, "formation_energy_eV_per_atom": -0.845, "structure_is_by_analogy": true}, {"formula": "Hf2Co3Cu4", "space_group": "Fmmm", "share_of_atoms": 0.281, "formation_energy_eV_per_atom": -0.229, "structure_is_by_analogy": true}, {"formula": "Co", "share_of_atoms": 0.156}, {"formula": "Cu", "share_of_atoms": 0.062}], "energy_above_that_mixture_meV_per_atom": 86}, "notes_on_the_results": {"notes": ["The formation energy is relative to hcp Hf, ferromagnetic fcc Co (lower in r²SCAN than its usual form), fcc Rh and fcc Cu."]}, "run_times": {"relaxation_and_ground_state": ["The learned potential PET-OMat, first guess at the structure, which DFT may not use (4 atoms): 10 s on 4 vCPUs (AMD EPYC).", "r²SCAN single point, 16 runs: from 8 s (4 atoms, 588 k-points, light settings) to 25 s (8 atoms, 294 k-points, spin-polarised, light settings) on 4 vCPUs (AMD EPYC), summing to 4.0 min.", "r²SCAN single point, 4 runs (spin-polarised): from 14 s (8 atoms, 800 k-points) to 72 s (16 atoms, 936 k-points) on 16 vCPUs (AMD EPYC), summing to 2.1 min.", "r²SCAN relaxation, 5 runs (spin-polarised): from 10 s (4 atoms, 640 k-points, 4 steps) to 41 s (4 atoms, 3,744 k-points, 5 steps) on 16 vCPUs (AMD EPYC), summing to 2.0 min.", "r²SCAN single point with band energies (4 atoms, 3,744 k-points, bands at 559 k-points, spin-polarised): 32 s on 16 vCPUs (AMD EPYC).", "r²SCAN single point with density of states (4 atoms, 2,662 k-points, spin-polarised): 16 s on 16 vCPUs (AMD EPYC).", "r²SCAN+SOC single point with density of states (4 atoms, 2,662 k-points): 49 s on 16 vCPUs (AMD EPYC).", "Together these used 1.8 vCPU-hours."]}}